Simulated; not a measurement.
{"formula": "Sr2Zn3Al5", "space_group": "Ibam", "property": "electric field gradients and quadrupole couplings", "method": {"name": "r²SCAN", "program": "dft", "known_error": "In our tests on 74 crystals, 83 quadrupole couplings of various elements lay typically 10% from the measured ones, and within 25% four times in five, though small ones can be far off."}, "notes": ["The gradients are for atoms at rest. Vzz is the tensor's principal value of largest size. A coupling is the size of eQVzz/h, for the isotope's tabulated quadrupole moment Q (Stone, IAEA, INDC(NDS)-0833, 2021). A site's number counts its element's sites in the structure's order."], "caution": "Some of these results are doubtful; see the notes after them.", "structure": {"cell": {"a": 11.264, "b": 12.185, "c": 6.072}, "sites": [["Sr", "8j", 0.248, 0.126, 0], ["Zn", "4a", 0, 0, 0.25], ["Zn", "8j", 0.1378, 0.378, 0], ["Al", "4b", 0.5, 0, 0.25], ["Al", "8g", 0, 0.2566, 0.25], ["Al", "8j", 0.1334, 0.8769, 0]], "relaxed_in": "r²SCAN", "starting_structure": "a calculated one from the Alexandria database"}, "values": {"sites": {"Sr": {"Vzz_1e21_V_per_m2": 2.33, "asymmetry": 0.07, "isotope": "87Sr", "quadrupole_coupling_size_MHz": 17.2, "highest_NQR_line_MHz": 2.87}, "Zn1": {"Vzz_1e21_V_per_m2": -3.09, "asymmetry": 0.1, "isotope": "67Zn", "quadrupole_coupling_size_MHz": 9.1, "highest_NQR_line_MHz": 2.73}, "Zn2": {"Vzz_1e21_V_per_m2": -1.84, "asymmetry": 0.0, "isotope": "67Zn", "quadrupole_coupling_size_MHz": 5.44, "highest_NQR_line_MHz": 1.63}, "Al1": {"Vzz_1e21_V_per_m2": -1.39, "asymmetry": 0.13, "Vzz_axis": "along a", "isotope": "27Al", "quadrupole_coupling_size_MHz": 4.94, "highest_NQR_line_MHz": 1.48}, "Al2": {"Vzz_1e21_V_per_m2": -1.6, "asymmetry": 0.03, "Vzz_axis": "along a", "isotope": "27Al", "quadrupole_coupling_size_MHz": 5.68, "highest_NQR_line_MHz": 1.7}, "Al3": {"Vzz_1e21_V_per_m2": -0.47, "asymmetry": 0.17, "Vzz_axis": "along a (towards a neighbouring Zn)", "isotope": "27Al", "quadrupole_coupling_size_MHz": 1.65, "highest_NQR_line_MHz": 0.493}}}, "ground_state": {"method": "r²SCAN", "program": "dft", "energy_above_hull_meV_per_atom": 17, "magnetic_order": "none"}, "notes_on_the_results": {"notes": ["By Löwdin's projections, Al1's p orbital along the axis of Vzz holds 1.01 electrons, and the two across it 0.80 each on average; Al2's p orbital along the axis of Vzz holds 0.91 electrons, and the two across it 0.75 each on average; Al3's p orbital along the axis of Vzz holds 0.93 electrons, and the two across it 0.87 each on average. These counts move charge from anions to cations, so they compare only between sites with like neighbours, and to about 0.03 electron. In our tests such counts followed large changes of a gradient, but not always those of about 10%.", "At Sr, Zn1 and Zn2, a coarser mesh of k-points may change the gradient by up to a quarter, or by 0.04 × 10²¹ V/m² where it is small."]}, "run_times": {"this_property": ["r²SCAN single point with electric field gradients, 2 runs (20 atoms): 11 s (256 k-points) and 20 s (540 k-points) on 16 vCPUs (AMD EPYC).", "r²SCAN single point (20 atoms, 256 k-points): 22 s on 16 vCPUs (AMD EPYC).", "Together these used 14 vCPU-minutes."]}}